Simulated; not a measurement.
{"formula": "Ag3CuS2", "space_group": "I4_1/a", "property": "electronic permittivity and Born charges", "method": {"name": "HSE06 perturbation theory, with the ions held, on the structure from r²SCAN", "program": "dft", "known_error": "In our tests of HSE06 on 19 crystals without moments, the electronic permittivity was typically 2% from the measured one, and at worst 35% too low."}, "notes": ["Those differ slightly, which adds to the error of any difference between the runs, and can by itself fail a check.", "The indices and the reflectance, at normal incidence, hold well below the gap and above the vibrations, and the polarisability is by Clausius and Mossotti's relation. A single permittivity is a mean over directions, and the single index and the reflectance follow from the mean electronic permittivity. The principal indices are listed lowest first, and the birefringence is their spread.", "Tensors have x along a and y in the plane of a and b, and a Born tensor is that of the atom at its site's listed position, with a row for each direction of the field. An element's sites are numbered in the structure's order.", "The structure's stability wasn't tested in HSE06.", "The remaining notes are on the crystal's structure and ground state.", "r²SCAN puts Cu's and Ag's filled d levels too high, so such a compound's gap is typically 0.6 to 1.1 eV too narrow, and can close."], "caution": "Some of these results are doubtful; see the notes after them.", "values": {"electronic_permittivity": 7.65, "refractive_index": 2.77, "principal_refractive_indices": [2.746, 2.776, 2.776], "birefringence": 0.03, "reflectance_below_the_gap": 0.22, "electronic_polarisability_Å3_per_formula_unit": 19.0, "electronic_permittivity_tensor": [[7.71, 0, 0], [0, 7.71, 0], [0, 0, 7.54]], "born_charges_e": [{"site": "Ag1", "mean": 0.98, "tensor": [[0.98, -0.08, -0.06], [-0.08, 0.77, -0.15], [0.07, -0.07, 1.2]]}, {"site": "Ag2", "mean": 1.15, "tensor": [[0.91, -0.04, -0.25], [-0.03, 1.36, 0.1], [-0.26, 0.03, 1.16]]}, {"site": "Cu", "mean": 0.43, "tensor": [[0.97, -0.06, 0], [-0.01, 0.07, 0], [0, 0, 0.25]]}, {"site": "S", "mean": -1.85, "tensor": [[-2.06, -0.02, -0.06], [-0.05, -1.6, 0.14], [-0.03, 0, -1.89]]}]}, "structure": {"origin_choice": 2, "cell": {"a": 9.183, "c": 10.935}, "sites": [["Ag", "8c", 0, 0, 0], ["Ag", "16f", 0.1421, 0.0044, 0.5757], ["Cu", "8e", 0, 0.25, 0.4723], ["S", "16f", 0.0145, 0.4847, 0.7776]], "relaxed_in": "r²SCAN", "starting_structure": "a calculated one from the Materials Project"}, "ground_state": {"method": "r²SCAN", "program": "dft", "energy_above_hull_meV_per_atom": 13, "magnetic_order": "none"}, "notes_on_the_results": {"notes": ["The field's first k-mesh was too coarse, so HSE06's response is from a finer one.", "Where the gap without exact exchange is narrow or closed, as it is here, HSE06's electronic permittivity can be far off.", "The remaining notes are on the crystal's structure and ground state.", "The crystal's relaxation moved far from the starting structure."]}, "run_times": {"this_property": ["HSE06 single point (24 atoms, 16 k-points): 56 s on 16 vCPUs (Intel Xeon).", "HSE06 DFPT permittivity and Born charges with their ground state (24 atoms, 16 k-points): 13 min on 32 vCPUs (AMD EPYC).", "r²SCAN DFPT permittivity and Born charges with their ground state (24 atoms, 16 k-points): 2.8 min on 16 vCPUs (Intel Xeon).", "r²SCAN DFPT permittivity and Born charges with their ground state (24 atoms, 4×4×4 k-mesh, further k-points of its own for the field's response): 10 min on 4 vCPUs (Intel Xeon Platinum 8259CL).", "HSE06 DFPT permittivity and Born charges with their ground state (24 atoms, 4×4×4 k-mesh, further k-points of its own for the field's response): 13 min on 32 vCPUs (Intel Xeon).", "Together these used 15 vCPU-hours."]}}